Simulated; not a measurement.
{"formula": "EuBiW2O9", "space_group": "Pnma", "property": "a calculation that gave no result", "of": "relaxed structure and ground state", "method": {"name": "r²SCAN", "program": "ABINIT 10.8.3", "in_general": "The crystal is relaxed with density functional theory in ABINIT, a plane-wave PAW code, using r²SCAN, a meta-GGA functional, with spin. DFT starts from a learned potential's guess (PET-MAD or PET-OMat) where that lies near the starting structure, and from the starting structure too where the guess goes far. A few collinear magnetic orders are tried wherever a moment survives, and the relaxation keeps the starting symmetry unless such an order lowers it. All this is at 0 K, for perfectly ordered crystals, without zero-point energy, spin–orbit coupling, a Hubbard U or long-range dispersion forces. ABINIT's PAW files are the JTH set, which was made with PBE."}, "notes": ["Its times may leave out other runs that it had begun."], "structure": {"relaxed_in": null, "starting_structure": "a measured one from the Crystallography Open Database", "before_relaxation": {"space_group": "Pnma", "cell": {"a": 32.295, "b": 5.652, "c": 3.985}, "sites": [["Eu", "4c", 0.1667, 0.25, 0.2364], ["Bi", "4c", 0.0276, 0.25, 0.794], ["W", "4c", 0.294, 0.25, 0.3002], ["W", "4c", 0.422, 0.25, 0.7976], ["O", "4c", 0.2414, 0.25, 0.226], ["O", "4c", 0.2984, 0.25, 0.742], ["O", "4c", 0.4269, 0.25, 0.243], ["O", "8d", 0.0281, 0.5237, 0.2357], ["O", "8d", 0.1114, 0.5047, 0.2329], ["O", "8d", 0.1788, 0.0254, 0.7294]]}}, "notes_on_the_results": {"notes": ["It was stopped before it finished."]}, "run_times": {"this_calculation": ["The learned potential PET-OMat, first guess at the structure, which DFT may not use (52 atoms): 15 s on 4 vCPUs (AMD EPYC).", "ABINIT, r²SCAN single point, unfinished (52 atoms, 18 k-points, spin-polarised, light settings): 8.0 h on 16 vCPUs (AMD EPYC).", "ABINIT, r²SCAN single point (52 atoms, 18 k-points, spin-polarised, light settings): 1.9 h on 16 vCPUs (AMD EPYC).", "The learned potential PET-OMat, finite-difference Hessian to precondition DFT's relaxation (52 atoms): 16 s on 4 vCPUs (AMD EPYC).", "ABINIT, r²SCAN relaxation, unfinished (52 atoms, 18 k-points, spin-polarised): 8.0 h on 16 vCPUs (AMD EPYC).", "Together these used 286 vCPU-hours."]}}